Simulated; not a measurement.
{"formula": "TaPd2Au2", "space_group": "C2/m", "property": "Bader charges", "method": {"name": "r²SCAN, with Bader's analysis of the density", "program": "our DFT code", "known_error": "In our tests on over 100 crystals, our DFT code's and VASP's mean charges of an element differed by 0.01 e in the median, and by about 0.3 e at most, in perchlorates, where our DFT code's match a calculation with all the electrons."}, "notes": ["A Bader charge is not an oxidation state: in a salt it's usually smaller, and in an alloy it also counts how the atoms share the space.", "Our own script averages the atoms' charges, and gives any maximum of the density on a bond between two like atoms of a non-metal or metalloid to those atoms.", "Electrons between the atoms, as in an electride, count as an atom's unless the density has a maximum there.", "The values leave out spin–orbit coupling."], "structure": {"cell": {"a": 8.926, "b": 3.925, "c": 6.365, "beta": 133.85}, "sites": [["Ta", "2a", 0, 0, 0], ["Pd", "4i", 0.3963, 0, 0.186], ["Au", "4i", 0.2021, 0, 0.6026]], "relaxed_in": "r²SCAN", "starting_structure": "a calculated one from the Alexandria database"}, "values": {"mean_charges_e": {"Ta": 1.68, "Pd": -0.33, "Au": -0.51}, "mean_basin_volumes_Å3": {"Ta": 13.0, "Pd": 15.8, "Au": 17.9}}, "ground_state": {"method": "r²SCAN", "program": "our DFT code", "energy_above_hull_meV_per_atom": 0, "magnetic_order": "none"}, "run_times": {"this_property": ["Our DFT code, r²SCAN single point with Bader charges (5 atoms, 1,215 k-points): 39 s on 4 vCPUs (AMD EPYC)."]}}